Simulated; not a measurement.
{"formula": "Zr3Co", "space_group": "Cmcm", "property": "relaxed structure and formation energy", "method": {"name": "r²SCAN", "program": "dft", "known_error": "On magnetic metals in our tests, it missed measured formation enthalpies by 0.08 eV per atom and volumes by 2% on average."}, "notes": ["The hull is built from a list of measured and predicted phases of these elements, in the same method. Most of those were relaxed by a learned potential and then loosely by DFT, which in a few left the potential's cell as it was.", "In our tests the cohesive energies of 22 transition metals missed by 0.4 eV per atom on average, and a compound carries its elements' errors in proportion.", "The states at the Fermi level are averaged over about 0.1 eV.", "A label such as Zr1 counts that element's sites, in the structure's order.", "The formation energy is relative to ω-Zr (lower in r²SCAN than its usual form) and ferromagnetic fcc Co (lower in r²SCAN than its usual form).", "r²SCAN puts the magnetic metals Cr, Fe and Co too low in energy beside many of their compounds, so one that has been made can seem unstable, most of all where that element is among its competing phases. In our tests, the formation energies of CoSb, Co₂P, Zr₂Co, HfCo₂, FeGe, FeSi and Cr₃Si lay about 0.1 to 0.2 eV per atom above measured ones, but those of Pt's alloys with Cr or Fe (CrPt₃, FePt, FePt₃ and Fe₃Pt) lay about as far below.", "r²SCAN can give a metal moments that are too large, or that the real one lacks, and can choose the wrong order."], "caution": "Some of these results are doubtful; see the notes after them.", "structure": {"cell": {"a": 3.201, "b": 10.822, "c": 9.206}, "sites": [["Zr", "4c", 0, 0.0831, 0.25], ["Zr", "8f", 0, 0.3666, 0.0557], ["Co", "4c", 0, 0.7746, 0.25]], "relaxed_in": "r²SCAN", "before_relaxation": {"source": "a measured one from the Crystallography Open Database", "space_group": "Cmcm", "cell": {"a": 3.27, "b": 10.84, "c": 8.95}, "sites": [["Zr", "4c", 0, 0.076, 0.25], ["Zr", "8f", 0, 0.365, 0.057], ["Co", "4c", 0, 0.76, 0.25]]}}, "values": {"formation_energy_eV_per_atom": -0.135, "energy_above_hull_meV_per_atom": 24, "cohesive_energy_eV_per_atom": 5.58, "band_gap_eV": 0.0, "states_at_fermi_level_per_eV_per_atom": 0.98, "unenhanced_sommerfeld_coefficient_mJ_per_K2_per_mol_of_atoms": 2.32, "density_g_per_cm3": 6.93, "volume_Å3_per_atom": 19.93, "magnetic_order": "antiferromagnetic", "kind_of_order_is_decided_in_this_method": true, "net_moment_μB_per_formula_unit": 0.0, "dimensions_of_bonding": 3, "is_polar": false, "nearest_neighbours_Å": {"Zr–Co": 2.6}, "neighbours": {"Zr1": "3 Co (2 at 2.62 and 1 at 3.34 Å, the nearest two 75° apart) and 12 Zr at 3.20 to 3.55 Å", "Zr2": "3 Co (2 at 2.60 and 1 at 3.20 Å, the nearest two 76° apart) and 11 Zr at 3.06 to 3.58 Å", "Co": "9 Zr (6 at 2.60 to 2.62 and 3 at 3.20 to 3.34 Å) and 2 Co at 3.20 Å"}, "lowest_mixture_of_other_formulas": [{"formula": "ZrCo", "space_group": "Pm-3m", "share_of_atoms": 0.5, "formation_energy_eV_per_atom": -0.318, "structure_is_from": "the Materials Project"}, {"formula": "Zr", "share_of_atoms": 0.5}], "energy_above_that_mixture_meV_per_atom": 24}, "measured": ["Measured at an unlisted temperature: a = 3.270 Å, b = 10.840 Å and c = 8.950 Å (Dopovidi Akademii Nauk Ukrains'koi RSR, Seriya A: Fiziko-Tekhnichni ta Matematichni Nauki, page 551, 1970; COD 1524752). The relaxed volume is 0.5% larger. In the measured cell, the relaxed fractional coordinates put every atom within 0.16 Å of its measured place.", "Measured: density 7.07 g/cm³ (PuBr3 (BRe3) type).", "Measured: volume 19.83 Å³/atom (diffraction)."], "notes_on_the_results": {"notes": ["DFT reaches this structure both by itself and after a learned potential has taken the relaxation's first steps. No distortion of lower symmetry was looked for, except any that an order of spins or orbitals brings, so the crystal may be unstable against one.", "Learned potentials relaxed some other structures of this formula and put them higher, and DFT didn't calculate them, so one may still be lower. The nearest are in space groups I-42m and P6_3/mmc, and are estimated to lie about 25 and 290 meV per atom higher.", "The relaxed crystal is itself among the listed phases, one from the Materials Project, and the Materials Project or the COD lists a sample in its space group."]}, "run_times": {"relaxation_and_ground_state": ["r²SCAN single point, 18 runs (8 atoms): from 8 s (288 k-points, light settings) to 5.2 min (288 k-points, spin-polarised, light settings) on 4 vCPUs, summing to 16 min.", "r²SCAN single point, 27 runs (spin-polarised): from 19 s (16 atoms, 144 k-points, light settings) to 4.0 min (32 atoms, 72 k-points, light settings) on 16 vCPUs, summing to 40 min.", "r²SCAN relaxation, 8 runs: from 36 s (8 atoms, 288 k-points, 9 steps) to 4.0 min (16 atoms, 120 k-points, spin-polarised, 8 steps) on 16 vCPUs, summing to 16 min.", "r²SCAN single point with band energies, 2 runs (16 atoms, 320 k-points, bands at 156 k-points, spin-polarised): 91 s to 2.7 min each on 16 vCPUs.", "Together these used 17 vCPU-hours."]}}